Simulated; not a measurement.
{"formula": "TiFeGe", "space_group": "Pnma", "property": "relaxed structure and formation energy", "method": {"name": "r²SCAN", "program": "dft", "known_error": "On magnetic metals in our tests, it missed measured formation enthalpies by 0.08 eV per atom and volumes by 2% on average. Its competing phases and elements may have used any of our builds. Put on one zero, their energies agreed within 0.13 meV per atom in nine of ten, but about one magnetic run in fifty ended in another state."}, "notes": ["A learned potential took the relaxation's first steps, and DFT finished it. No distortion of lower symmetry was looked for, except any that an order of spins or orbitals brings, so the crystal may be unstable against one.", "The hull is built from a list of measured and predicted phases of these elements, in the same method. Most of those were relaxed by a learned potential and then loosely by DFT, which in a few left the potential's cell as it was.", "In our tests the cohesive energies of 22 transition metals missed by 0.4 eV per atom on average, and a compound carries its elements' errors in proportion.", "The states at the Fermi level are averaged over about 0.1 eV.", "The formation energy is relative to ω-Ti (lower in r²SCAN than its usual form), ferromagnetic bcc Fe and diamond Ge.", "r²SCAN puts the magnetic metals Cr, Fe and Co too low in energy beside many of their compounds, so one that has been made can seem unstable, most of all where that element is among its competing phases. In our tests, the formation energies of CoSb, Co₂P, Zr₂Co, HfCo₂, FeGe, FeSi and Cr₃Si lay about 0.1 to 0.2 eV per atom above measured ones, but those of Pt's alloys with Cr or Fe (CrPt₃, FePt, FePt₃ and Fe₃Pt) lay about as far below.", "r²SCAN can give a metal moments that are too large, or that the real one lacks, and can choose the wrong order."], "caution": "Some of these results are doubtful; see the notes after them.", "values": {"formation_energy_eV_per_atom": -0.513, "energy_above_hull_meV_per_atom": 0, "cohesive_energy_eV_per_atom": 4.92, "band_gap_eV": 0.0, "states_at_fermi_level_per_eV_per_atom": 0.25, "unenhanced_sommerfeld_coefficient_mJ_per_K2_per_mol_of_atoms": 0.59, "density_g_per_cm3": 6.83, "volume_Å3_per_atom": 14.29, "magnetic_order": "ferromagnetic", "kind_of_order_is_decided_in_this_method": true, "net_moment_μB_per_formula_unit": 2.03, "dimensions_of_bonding": 3, "is_polar": false, "nearest_neighbours_Å": {"Fe–Ge": 2.43, "Ti–Ge": 2.6}, "neighbours": {"Ti": "5 Ge (2 at 2.60, 2 at 2.64 and 1 at 2.66 Å), 6 Fe at 2.88 to 3.23 Å and 4 Ti (2 at 3.25 and 2 at 3.40 Å)", "Fe": "4 Ge (2 at 2.43, 1 at 2.46 and 1 at 2.51 Å), 2 Fe at 2.56 Å and 5 Ti (2 at 2.88, 2 at 2.90 and 1 at 2.94 Å)", "Ge": "4 Fe (2 at 2.43, 1 at 2.46 and 1 at 2.51 Å) and 5 Ti (2 at 2.60, 2 at 2.64 and 1 at 2.66 Å)"}, "shortest_distances_of_other_pairs_Å": {"Ge–Ge": 3.54}, "lowest_mixture_of_other_formulas": [{"formula": "Ti5Ge4", "space_group": "Pnma", "share_of_atoms": 0.6, "formation_energy_eV_per_atom": -0.737, "structure_is_from": "the Materials Project"}, {"formula": "Fe9Ge", "space_group": "C2/m", "share_of_atoms": 0.222, "formation_energy_eV_per_atom": -0.05, "structure_is_by_analogy": true}, {"formula": "Fe3Ge", "space_group": "Pm-3m", "share_of_atoms": 0.178, "formation_energy_eV_per_atom": -0.075, "structure_is_from": "the Materials Project"}], "energy_above_that_mixture_meV_per_atom": -46}, "structure": {"cell": {"a": 6.41, "b": 3.537, "c": 7.566}, "sites": [["Ti", "4c", -0.0481, 0.25, 0.1758], ["Fe", "4c", 0.3734, 0.25, 0.9419], ["Ge", "4c", 0.2549, 0.25, 0.6333]], "relaxed_in": "r²SCAN", "before_relaxation": {"source": "a calculated one from the Alexandria database", "space_group": "Pnma", "cell": {"a": 6.104, "b": 4.004, "c": 6.852}, "sites": [["Ti", "4c", 0.0022, 0.25, 0.2168], ["Fe", "4c", 0.3483, 0.25, 0.9414], ["Ge", "4c", 0.236, 0.25, 0.6056]]}}, "notes_on_the_results": {"notes": ["The crystal's relaxation moved far from the starting structure.", "Another structure of this formula, one built by analogy with a form of TiCoGe, in space group P-62m, lies 17 meV per atom above the crystal.", "The relaxed crystal is itself among the listed phases, one from our own calculations.", "It has no gap, as the valence and conduction bands overlap, by at least 0.37 eV."]}, "run_times": {"relaxation_and_ground_state": ["The learned potential PET-OMat, first guess at the structure, which DFT may not use (12 atoms): 12 s on 4 vCPUs (AMD EPYC).", "r²SCAN single point (12 atoms, 60 k-points, spin-polarised): 22 s on 4 vCPUs (AMD EPYC).", "r²SCAN single point, 2 runs (12 atoms, spin-polarised, light settings): 22 s (280 k-points) and 24 s (320 k-points) on 16 vCPUs (AMD EPYC).", "r²SCAN relaxation, 4 runs (12 atoms, spin-polarised): from 13 s (240 k-points, 2 steps) to 37 s (240 k-points, 7 steps) on 16 vCPUs (AMD EPYC), summing to 1.8 min.", "r²SCAN single point (12 atoms, 270 k-points, light settings): 11 s on 4 vCPUs (AMD EPYC).", "r²SCAN single point, 20 runs (spin-polarised): from 8 s (12 atoms, 288 k-points, light settings) to 36 s (24 atoms, 144 k-points, light settings) on 16 vCPUs (AMD EPYC), summing to 5.7 min.", "r²SCAN single point with band energies, 5 runs (12 atoms, 540 k-points, spin-polarised): from 19 s (bands at 13 k-points) to 33 s (bands at 374 k-points) on 16 vCPUs (AMD EPYC), summing to 2.2 min.", "Together these used 2.9 vCPU-hours."]}}